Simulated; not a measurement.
{"formula": "ScGeSbO6", "space_group": "P4_2nm", "property": "point defect", "of": {"defect": "Al on Ge's site"}, "method": {"name": "r²SCAN supercell at one k-point, searched from several starting structures in PBEsol, relaxed in VASP, given its energies by single points in our DFT code, corrected for its size, and set against HSE06's band edges", "program": "VASP 6.6.1 for the supercells' structures, with our DFT code for their energies, our DFT code for the band edges and the permittivity, and pydefect 0.10.1 for the correction", "known_error": "Twenty-four acceptors' levels were 0.26 eV from measured ones on average, and mostly too deep, and localised holes were up to 0.8 eV too deep; formation energies were 0.5 eV off for Schottky and Frenkel pairs, nearly all in halides, and a like calculation of neutral oxygen vacancies was 0.8 eV off. All those tests but the oxygen vacancies' had VASP's energies for the supercells, and not our DFT code's. The cells weren't relaxed again in our DFT code, which would usually change the energies only slightly. A capture's relaxation and emission peak are more sensitive to that."}, "notes": ["Charges from +1 to −1 were calculated, in a supercell of 90 atoms whose images lie 10.3 Å apart. There, at one mean-value k-point, away from Γ, VASP relaxed nine defect structures with PBEsol, and then, with r²SCAN, the best at each charge that the defect held. A relaxation stops, often at its first step in the second functional, once it is predicted to gain under 4 meV more in the first or 8 meV in the second, and that gain is counted. One that runs out of steps may have up to 50 meV left. The size correction (after Kumagai and Oba) uses a static permittivity of 12.4 to 14.9 by axis.", "The remaining notes are on the crystal's structure and ground state.", "The gap in r²SCAN is typically 20 to 30% too narrow, by our tests."], "caution": "Some of these results are doubtful; see the notes after them.", "structure": {"cell": {"a": 4.631, "c": 9.16}, "sites": [["Sc", "2a", 0, 0, 0], ["Ge", "2a", 0, 0, 0.332], ["Sb", "2a", 0, 0, 0.6668], ["O", "4c", 0.184, 0.184, 0.4934], ["O", "4c", 0.1955, 0.1955, 0.1784], ["O", "4c", 0.2069, 0.2069, 0.8257]], "relaxed_in": "r²SCAN", "starting_structure": "a calculated one from the Alexandria database"}, "values": {"host_band_gap_eV": 3.79, "stable_charges": [0, -1], "further_charges_may_be_stable": true, "transition_levels": [{"charges": "0/-1", "above_valence_band_eV": 0.69, "below_conduction_band_eV": 3.09, "kind": "hole localised at the defect"}], "formation_energy_with_fermi_level_at_valence_band_top_eV": {"0": 1.76, "-1": 2.46}, "formation_energy_with_fermi_level_in_mid_gap_eV": 0.57, "growth_for_these_energies": {"favours_the_defect": "most", "chemical_potentials_from_elements_at_0_K_eV": {"Al": -6.78, "Ge": -3.25}, "in_equilibrium_with": ["the phases into which the crystal would decompose, in its place", "O₂ gas at 1000 K and 1 bar", "solid GeO₂ from the Materials Project", "solid ScSbO₄ from OQMD", "solid Sc₂Ge₂O₇ from the Materials Project", "solid AlGeSbO₆ from our own calculations"]}, "unpaired_electrons": {"0": 1, "-1": 0}, "capture_of_a_carrier": {"charge_before": 0, "captures": "electron", "zero_phonon_line_eV": 3.09, "relaxation_energy_eV": 1.1, "mean_phonon_energy_meV": 62, "huang_rhys_factor": 17.7, "classical_barrier_to_nonradiative_capture_eV": 0.91, "emission_peak_if_radiative_eV": 2.0, "emission_width_at_300_K_eV": 0.67}}, "ground_state": {"method": "r²SCAN", "program": "our DFT code", "energy_above_hull_meV_per_atom": 48, "magnetic_order": "none"}, "notes_on_the_results": {"notes": ["Aligned by the mean electrostatic potential, HSE06's valence-band top lies 0.85 eV below r²SCAN's, and its conduction-band bottom 0.33 eV above r²SCAN's, whose gap is 2.61 eV with the supercell's settings. These values leave out spin–orbit coupling, which hardly changes the ground state's gap. Unless it is said below, a deep level stays put while those edges move, so its depth changes by that edge's shift.", "The formation energies and levels are from single points in our DFT code with r²SCAN, at the same k-point, on the structures that VASP relaxed: the perfect cell's and the defect's at charges of +1, 0 and −1, and also as the trapped hole distorts it. The elements' energies are our DFT code's too, as the chemical potentials are. The structures, the spins, the orbitals that decide which states count and the relaxation that follows a capture are VASP's. So are r²SCAN's own gap and band edges above, and the energy by which the perfect crystal traps a carrier, which therefore compares only roughly with the energies here.", "At the level (0/−1) the hole is localised on a single O (one with 1 Al, 1 Sb and 1 Sc neighbours). Its energy is taken from the orbital that it empties, in the distorted cell with that orbital filled, since r²SCAN would spread it out, and moves with the valence-band top from r²SCAN to HSE06. It isn't known whether the defect can turn positive, since no starting structure put a second hole into the first one's distortion.", "At a charge of −1, it has 6 O at 1.91 to 1.93 Å, where Ge had 6 O at 1.91 Å. At a charge of 0 the defect has the localised hole. 71% of its orbital is on one O, with 13% in all on two more O nearby. The first O's bond to Al, of 1.91 Å, lengthens by 0.05 Å, its bond to Sb, of 1.96 Å, lengthens by 0.11 Å, and its bond to Sc, of 2.05 Å, lengthens by 0.18 Å.", "These energies put the crystal 36 meV per atom above its competing phases of other formulas, so it is taken as level with them, which narrows the chemical potentials' range or fixes them.", "At a charge of 0 the defect can capture an electron from the conduction-band bottom, which frees 3.09 eV. The atoms then move, by 2.0 amu^½ Å in mass-weighted distance, and give 1.10 eV to phonons, so the emission peaks at 2.00 eV. Of that relaxation, 0.32 eV is the correction for the cell's size, mostly for the ions' polarisation beyond it. The motion and its forces are only those within the cell. By the forces that set off that motion, the phonons' mean energy is 62 meV, and so the Huang–Rhys factor is 18. That makes the band 0.61 eV wide at half its height in the cold, and 0.67 eV at 300 K. The two states' parabolas cross 0.91 eV up, which is the classical barrier to capture without light. Any error in HSE06's gap passes into these energies. Stiff modes rule the phonons' mean energy, so the Huang–Rhys factor is a lower bound. In our tests in GaN, this method's emission peaks were 0.15 to 0.9 eV too low.", "By this method a hole also traps itself in the perfect crystal, by 0.27 eV, so no more than the rest of its depth binds it to the defect.", "With the Fermi level at the valence-band top, the formation energy is 3.36 eV at a charge of +1. By these runs that charge is never stable, and in a larger cell the defect may not keep it.", "O₂ is taken as no richer than at 1000 K and 1 bar, and all else is at 0 K. With the Fermi level less than 1.33 eV below the conduction-band bottom its energy is below zero, so it would form until it had pushed the Fermi level back.", "Only the nearest neighbours are listed, so longer bonds may be left out. HSE06 often makes so wide a gap too narrow, by a few tenths of an eV or, in the widest, by over 2 eV, so levels may lie further from one edge or both than is given, and one just inside the true gap may be missed. The edges' error also passes into the formation energies of charged states, and of those with a shallow or localised carrier.", "The remaining notes are on the crystal's structure and ground state.", "The crystal lies 48 meV per atom above another structure of this formula, one from our own calculations in space group P321."]}, "run_times": {"this_property": ["Our DFT code, r²SCAN single point (18 atoms, 75 k-points): 6 s on 4 vCPUs (AMD EPYC).", "Our DFT code, HSE06 single point (18 atoms, 75 k-points): 30 s on 16 vCPUs (AMD EPYC).", "Our DFT code, r²SCAN single point with band energies (18 atoms, 128 k-points, bands at 4 k-points): 9 s on 4 vCPUs (AMD EPYC).", "Our DFT code, r²SCAN DFPT Γ-point phonons, permittivity and Born charges with their ground state (18 atoms, 64 k-points, further k-points of its own for the field's response): 41 s on 16 vCPUs (AMD EPYC).", "pydefect, finite-size charge corrections, 13 runs: 2 to 6 s each on 4 vCPUs, summing to 33 s.", "Our DFT code, r²SCAN single point, 5 runs (90 atoms, 1 k-point): from 65 s (charged cell) to 2.2 min (spin-polarised) on 4 vCPUs (Intel Xeon), summing to 6.8 min.", "Our DFT code, r²SCAN single point with band energies (18 atoms, 128 k-points, bands at 15 k-points): 29 s on 4 vCPUs (Intel Xeon).", "Its runs, timed or not, include those on the perfect crystal, and any on an element, but not those behind its hull of competing phases."]}}